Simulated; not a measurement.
{"material": "Pm-3n V₃Sb(111) on Fm-3m Rh(111)", "family": "joints between two conductors", "design": {"substrate": "Rh", "film": "V3Sb", "fit": 1}, "method": "One abrupt interface between two stoichiometric slabs in vacuum, at 0 K, with the film strained to the substrate. Indices are on the axes of each space group's standard setting. Each crystal was relaxed beforehand in r²SCAN+rVV10 in VASP. The learned potential PET-MAD ranked its faces and endings, and with D3 chose the arrangement, and but for magnetic metals and some other magnets set the film's thinning and inner displacements and each slab's far face, which DFT holds as they are. r²SCAN+rVV10 in our DFT code (PAW, 480 eV, dipole correction) relaxed up to 6 Å on each side of the interface, and the same atoms of each slab alone, for up to three pairs of endings. The values are those of the pair with the highest work of separation less the cost of its two cuts, which is the potential's less what the bare slabs gain in DFT.", "check_against_measurements": {"summary": "The works were compared with published values for 30 pairs. The 6 pairs of solid elements, whose values rest on estimated surface energies, were 0.27 J/m² off (root mean square), but the 24 of a metal on a carbide, nitride or boride, mostly measured as liquid drops and then raised by 28% (the median by which the solid metals' calculated surface energies exceed their liquids' measured surface tensions), were 1.3 J/m² too high on average, and their differences hardly beat predicting none (1.15 against 1.26 J/m²). The work functions of 41 faces, nearly all of elements, were 0.31 eV off, and 0.11 eV too low on average. Works between other compounds, and the distance, are unchecked. About a fifth of the library was added after this comparison: most of its magnets, ordered alloys and semimetals, every crystal of over 24 atoms, and those with Pr, Nd or a noble gas.", "properties": {"work of separation": {"bar": "missed, with an error in a change of 1.18 J/m², against a bar of 0.45 and 1.44 for predicting no change", "least_change_taken_as_resolved": "1.45 J/m²"}, "contact potential": {"bar": "missed, with an error in a change of 0.41 eV, against a bar of 0.30 and 0.82 for predicting no change", "least_change_taken_as_resolved": "0.45 eV"}}}, "warnings": ["Nothing tests how far the two crystals would react in time, or whether this interface could be grown. Other faces, endings or oxygen contents can give very different values."], "substrate": {"formula": "Rh", "space_group": "Fm-3m", "lattice_lengths_A": [3.795, 3.795, 3.795], "face": "(111)", "cells_in_the_ending": 1, "outer_planes_before_relaxing": "Rh, Rh at 2.2 Å", "bare_work_function_eV": 5.22}, "film": {"formula": "V3Sb", "space_group": "Pm-3n", "lattice_lengths_A": [4.899, 4.899, 4.899], "face": "(111)", "cells_in_the_ending": 1, "outer_planes_before_relaxing": "V₃, Sb at 0.7 Å, V₃ at 1.4 Å, Sb at 2.1 Å", "on_the_relaxed_bare_face": "each element's outermost atom lies at a depth of 0.0 Å for V and 0.3 Å for Sb", "note": "The lattice lengths are the unstrained crystal's, and the bare levels the strained film's.", "bare_work_function_eV": 3.89}, "fit": "1 cell of V₃Sb(111) on 7 of Rh(111), with [1-10] along [2-31], in 43.6 Å² and 78 atoms; the film is strained by +2.5% and +2.5% in the plane and −1.8% along its normal", "values": {"work_of_separation_J_per_m2": 5.22, "shortest_distance_across_A": 2.36, "contact_potential_eV": -1.33}, "standard_errors": {}, "definitions": {"work_of_separation_J_per_m2": "The energy to part the interface into two relaxed slabs, with the film still strained.", "shortest_distance_across_A": "The shortest distance between an atom of the substrate and one of the film.", "contact_potential_eV": "The film's work function less the substrate's, on the bare faces that join."}, "search": ["the learned potential PET-MAD, with D3's dispersion, relaxed 64 placings of 2 pairs of endings, and has a work of separation of 5.71 J/m² for this one", "V₃Sb ends, before relaxing and in one cell of its face, in V₃, Sb at 0.7 Å, V₃ at 1.4 Å, Sb at 2.1 Å"], "other_endings": ["in the same DFT with V₃Sb ending in Sb, V₃ at 0.7 Å, Sb at 1.4 Å, V₃ at 2.1 Å, which ranks 1.17 J/m² behind: contact potential −0.82 eV and work of separation 4.02 J/m², with a bare work function of 4.39 eV for V₃Sb and Sb–Rh nearest across (its joined cell's furthest atom, of Sb, moved 0.42 Å)"], "bonding": "shortest distance across 2.36 Å (V–Rh, the film's atom first); contacts within 1.17 times their covalent radii and 0.7 Å of both atoms' shortest: V–Rh 34.4 per nm² at 2.36–3.06 Å, Sb–Rh 6.9 per nm² at 2.81–2.82 Å", "structure": {"cell_A": [[-1.342, 6.971, 0.0], [-5.366, -4.647, 0.0], [0.0, 0.0, 38.4]], "symbols": "Rh Rh Rh Rh Rh Rh Rh Rh Rh Rh Rh Rh Rh Rh Rh Rh Rh Rh Rh Rh Rh Rh Rh Rh Rh Rh Rh Rh Rh Rh Rh Rh Rh Rh Rh Rh Rh Rh Rh Rh Rh Rh Sb V V V Sb V V V Sb V V V Sb V V V Sb V V V Sb V V V Sb V V V Sb V V V Sb V V V", "substrate_atoms": 42, "positions_from_the_learned_potential_A": [[-2.68, -1.55, 7.06], [-4.02, -0.78, 9.2], [-4.02, -2.32, 11.36], [-2.68, -1.54, 13.54], [-4.0, -0.75, 15.72], [-4.02, -2.27, 17.93], [-4.02, 0.77, 7.06], [-5.37, 1.55, 9.2], [-5.36, 0.0, 11.36], [-4.02, 0.78, 13.54], [-5.35, 1.55, 15.72], [-5.32, -0.05, 17.9], [-1.34, 0.77, 7.06], [-2.68, 1.55, 9.2], [-2.68, 0.0, 11.36], [-1.33, 0.78, 13.54], [-2.67, 1.53, 15.72], [-2.67, 0.0, 18.9], [-2.68, 3.1, 7.06], [-4.02, 3.87, 9.2], [-4.02, 2.33, 11.36], [-2.68, 3.1, 13.55], [-4.03, 3.89, 15.72], [-3.97, 2.31, 17.94], [-5.36, 3.1, 7.06], [-5.37, -3.1, 9.2], [-6.7, 2.33, 11.36], [-5.36, 3.1, 13.57], [-5.37, -3.11, 15.72], [-0.03, -0.02, 17.93], [-5.36, -1.55, 7.06], [-1.34, 3.87, 9.2], [-1.34, 2.33, 11.36], [-5.36, -1.55, 13.55], [-1.33, 3.88, 15.7], [-1.41, 2.32, 17.9], [-1.34, 5.42, 7.06], [-1.34, -0.78, 9.2], [-2.68, 4.65, 11.36], [-1.34, 5.43, 13.55], [-1.36, -0.76, 15.73], [-2.64, 4.72, 17.9], [-2.67, 0.01, 31.34], [-2.95, 4.45, 30.38], [-5.4, 0.33, 30.39], [-1.02, 2.19, 30.38], [-5.36, 3.1, 30.04], [-0.99, -0.69, 29.24], [-4.12, -1.11, 29.24], [-2.93, 1.81, 29.23], [-1.34, 3.88, 28.34], [-0.33, 1.36, 27.87], [-4.01, 4.26, 27.87], [-5.03, 1.35, 27.87], [-2.68, -0.0, 27.15], [-4.97, -1.38, 26.41], [-2.73, 2.67, 26.41], [-1.68, 5.68, 26.41], [-5.36, 3.1, 25.76], [-4.38, 0.59, 25.06], [-1.32, 1.18, 25.06], [-2.34, -1.77, 25.06], [-1.34, 3.87, 24.36], [-3.61, 2.49, 23.73], [-1.4, 6.54, 23.73], [-4.37, -2.05, 23.73], [-2.68, 0.0, 22.98], [-3.03, 4.5, 22.28], [-5.32, 0.38, 22.28], [-1.04, 2.1, 22.28], [-5.37, 3.1, 21.81], [-1.02, -0.54, 20.81], [-3.98, -1.16, 20.81], [-3.04, 1.71, 20.82], [-1.34, 3.88, 20.21], [-5.56, -3.18, 19.77], [-4.0, 4.09, 19.77], [-5.19, 1.43, 19.77]], "relaxed_positions_A": [[-2.68, -1.55, 7.06], [-4.02, -0.78, 9.2], [-4.02, -2.32, 11.36], [-2.68, -1.54, 13.55], [-4.0, -0.75, 15.74], [-4.02, -2.26, 17.93], [-4.02, 0.77, 7.06], [-5.37, 1.55, 9.2], [-5.36, 0.0, 11.36], [-4.01, 0.78, 13.54], [-5.35, 1.56, 15.73], [-5.32, -0.05, 17.92], [-1.34, 0.77, 7.06], [-2.68, 1.55, 9.2], [-2.68, 0.0, 11.36], [-1.33, 0.77, 13.54], [-2.66, 1.52, 15.74], [-2.67, 0.01, 18.88], [-2.68, 3.1, 7.06], [-4.02, 3.87, 9.2], [-4.02, 2.33, 11.36], [-2.68, 3.1, 13.56], [-4.02, 3.88, 15.73], [-3.96, 2.3, 17.93], [-5.36, 3.1, 7.06], [-5.37, -3.1, 9.2], [-6.7, 2.33, 11.36], [-5.36, 3.1, 13.56], [-5.36, -3.11, 15.73], [-0.04, -0.03, 17.93], [-5.36, -1.55, 7.06], [-1.34, 3.87, 9.2], [-1.34, 2.33, 11.36], [-5.36, -1.55, 13.56], [-1.33, 3.88, 15.72], [-1.39, 2.32, 17.92], [-1.34, 5.42, 7.06], [-1.34, -0.78, 9.2], [-2.68, 4.65, 11.36], [-1.33, 5.43, 13.56], [-1.36, -0.77, 15.74], [-2.64, 4.71, 17.92], [-2.67, 0.01, 31.38], [-2.95, 4.45, 30.42], [-5.39, 0.33, 30.43], [-1.02, 2.19, 30.42], [-5.35, 3.1, 30.08], [-0.98, -0.68, 29.28], [-4.11, -1.11, 29.28], [-2.92, 1.81, 29.27], [-1.33, 3.88, 28.38], [-0.33, 1.37, 27.91], [-4.01, 4.26, 27.91], [-5.03, 1.35, 27.91], [-2.68, 0.0, 27.19], [-4.96, -1.38, 26.44], [-2.73, 2.67, 26.45], [-1.68, 5.68, 26.44], [-5.36, 3.1, 25.8], [-4.38, 0.59, 25.1], [-1.31, 1.18, 25.1], [-2.34, -1.77, 25.1], [-1.33, 3.87, 24.4], [-3.61, 2.48, 23.76], [-1.4, 6.54, 23.77], [-4.36, -2.05, 23.77], [-2.68, -0.0, 23.03], [-3.03, 4.5, 22.31], [-5.31, 0.38, 22.31], [-1.03, 2.09, 22.31], [-5.36, 3.1, 21.85], [-1.01, -0.52, 20.86], [-3.96, -1.18, 20.86], [-3.05, 1.71, 20.86], [-1.34, 3.87, 20.27], [-5.51, -3.18, 19.76], [-4.02, 4.05, 19.76], [-5.21, 1.46, 19.76]], "largest_force_eV_per_A": 0.017}, "run_times": ["structure search with the learned potential PET-MAD and D3 (78 atoms): 216 s on 16 vCPUs (AMD EPYC).", "r²SCAN+rVV10 relaxation of a slab in our DFT code, 5 runs (36 to 78 atoms): 64 to 791 s each on 16 vCPUs (Intel Xeon).", "r²SCAN+rVV10 single point of a slab in our DFT code, 5 runs (36 to 78 atoms): 84 to 319 s each on 16 vCPUs (Intel Xeon)."]}